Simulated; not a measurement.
{"formula": "Sc4CPSe2", "space_group": "P2/m", "property": "plasma frequency and Fermi velocity", "method": {"name": "r²SCAN", "program": "The DFT code and BoltzTraP2 26.3.1", "known_error": "In our tests on 28 metals, its plasma frequencies missed the measured ones by 13% in the median and were mostly too high, most of all in the magnets Fe and FeSn, at 1.7 and 2.6 times the measured."}, "notes": ["BoltzTraP2 interpolated the bands from 396 irreducible k-points. The sums over the Fermi surface are at 300 K, without spin–orbit coupling. The plasma frequency is Drude's, unscreened. All electrons are taken to have one mean free path λ, which isn't calculated. Correlations that make electrons heavier are left out."], "structure": {"cell": {"a": 6.381, "b": 3.645, "c": 6.539, "beta": 108.75}, "sites": [["Sc", "2m", 0.2364, 0, 0.7867], ["Sc", "2n", 0.2166, 0.5, 0.2067], ["C", "1a", 0, 0, 0], ["P", "1e", 0.5, 0.5, 0], ["Se", "1f", 0, 0.5, 0.5], ["Se", "1g", 0.5, 0, 0.5]], "relaxed_in": "r²SCAN", "starting_structure": "a calculated one from the Alexandria database"}, "values": {"plasma_frequency_eV": 3.44, "rms_fermi_velocity_1e5_m_per_s": 5.56, "resistivity_times_mean_free_path_1e-16_ohm_m2": 23.7, "lowest_plasma_frequency_eV": 2.9, "highest_plasma_frequency_eV": 3.78, "resistivity_times_mean_free_path_along_best_axis_1e-16_ohm_m2": 20.8, "resistivity_times_mean_free_path_along_worst_axis_1e-16_ohm_m2": 31.3}, "ground_state": {"method": "r²SCAN", "program": "dft", "energy_above_hull_meV_per_atom": 34, "magnetic_order": "none"}, "notes_on_the_results": {"notes": ["The plasma frequency is 3.78 eV along b, 3.58 normal to the bc plane and 2.90 along c, with a root mean square of 3.44. On their own k-mesh, these sums have 0.26 states per eV and atom at the Fermi level.", "The resistivity times λ is 20.8 × 10⁻¹⁶ Ω m² along b, 21.4 at 2° from the normal to the bc plane and 31.3 at 2° from c, with a harmonic mean of 23.7."]}, "run_times": {"this_property": ["r²SCAN single point with band energies, 3 runs (8 atoms, 324 k-points): from 9 s (bands at 144 k-points) to 10 s (bands at 320 k-points) on 16 vCPUs (AMD EPYC), summing to 29 s.", "BoltzTraP2, band interpolation and Boltzmann transport, 2 runs (8 atoms, 2 bands): 3 s (144 irreducible k-points) and 3 s (396 irreducible k-points) on 4 vCPUs (AMD EPYC).", "Together these used 8.1 vCPU-minutes."]}}